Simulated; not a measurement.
{"formula": "Ca3Ti2O7", "space_group": "Cmc2_1", "property": "point defect", "of": {"defect": "Nb on Ti's site"}, "method": {"name": "DD-RSH-CAM supercell at one k-point, with the atoms held where r²SCAN left them after a search in PBEsol, and corrected for its size", "program": "Our DFT code for the hybrid's energies, with VASP 6.6.1 for the search and the defect's orbitals, our DFT code for the band gap and the permittivities, and pydefect 0.10.1 for the correction", "known_error": "Seventeen donors' levels were 0.19 eV from measured ones on average, but the six deeper than 0.1 eV were 0.4 off and the worst 1.7. Those checks against measurement, and any on this hybrid's levels in the notes, took its energies from VASP, and weren't repeated with our DFT code's, which are used here."}, "notes": ["Charges from +1 to −1 were calculated, in a supercell of 96 atoms whose images lie 10.9 Å apart. There, at one mean-value k-point, away from Γ, VASP relaxed eight defect structures with PBEsol, and then, with r²SCAN, the best at each charge that the defect held. A relaxation stops, often at its first step in the second functional, once it is predicted to gain under 4 meV more in the first or 8 meV in the second, and that gain is counted. One that runs out of steps may have up to 50 meV left. The size correction (after Kumagai and Oba) uses a static permittivity of 25 to 100 by axis.", "Only the nearest neighbours are listed, so longer bonds may be left out.", "The remaining notes are on the crystal's structure and ground state.", "The gap in r²SCAN is typically 20 to 30% too narrow, by our tests."], "caution": "Some of these results are doubtful; see the notes after them.", "structure": {"cell": {"a": 19.385, "b": 5.406, "c": 5.451}, "sites": [["Ca", "4a", 0, 0.2462, 0], ["Ca", "8b", 0.1876, 0.2415, 0.0761], ["Ti", "8b", 0.0996, 0.2499, 0.5438], ["O", "4a", 0, 0.3215, 0.5516], ["O", "8b", 0.0843, 0.0388, 0.2446], ["O", "8b", 0.1121, 0.4601, 0.824], ["O", "8b", 0.1976, 0.1861, 0.5164]], "relaxed_in": "r²SCAN", "starting_structure": "a calculated one from the Materials Project"}, "values": {"host_band_gap_eV": 5.29, "stable_charges": [1, 0], "further_charges_may_be_stable": true, "transition_levels": [{"charges": "+1/0", "above_valence_band_eV": 4.86, "below_conduction_band_eV": 0.43}]}, "ground_state": {"method": "r²SCAN", "program": "our DFT code", "energy_above_hull_meV_per_atom": 11, "magnetic_order": "none"}, "notes_on_the_results": {"notes": ["VASP then ran DD-RSH-CAM on two of the defect's structures and on the perfect cell, with the atoms held. Those are the states that were stable in r²SCAN or might become so, and the hybrid hasn't tested any other charge. The valence-band top is the perfect cell's highest level, moved by r²SCAN's step from its k-point to the true top, and the gap of 5.3 eV is DD-RSH-CAM's by our DFT code. DD-RSH-CAM's share of exact exchange falls from 100% at short range to 20% at long range, which is the inverse of the crystal's electronic permittivity, and is half way between at 0.3 Å. Where a band edge is made of d levels whose shell isn't full, DD-RSH-CAM's gap can be far too wide: by 1 to 3 eV in the monoxides from MnO to NiO (Liu et al., 2020, J. Phys.: Condens. Matter 32, 015502). In our tests it is 0.7 eV too wide in TiO₂, whose shell is empty, and in LiCoO₂, whose cobalt has no moment, it is 6.5 eV where HSE06 gives 4.2. Our DFT code then ran each of VASP's DD-RSH-CAM supercells again, with its own PAW files, starting from VASP's spins, and sought no other spin. The hybrid's energies and forces, the potentials for its size corrections and the perfect cell's levels are all our DFT code's. VASP's runs give only the shapes and heights of the defect's orbitals, which decide whether a state counts, and the atoms' shares of the spin.", "As the Fermi level rises through the gap, the defect's charge goes from +1 to 0. (+1/0) lies 4.86 eV above the valence-band top and 0.43 eV below the conduction-band bottom. No negative state was found to be stable in the gap (but no starting structure put a second electron into the first one's distortion).", "Counting from the valence-band top, the study from r²SCAN's energies, in HSE06's gap of 4.1 eV, has (+1/0) at 3.96 eV. That puts (+1/0) 0.10 eV below HSE06's conduction-band bottom. That study's energy at a charge of 0 isn't plain r²SCAN's, whose self-interaction tends to spread a carrier. The trapped electron's energy is taken from its orbital, as calculated in the same structure without that carrier. Not all of that study's levels are settled. That study's figures are by VASP.", "At a charge of +1, it has 6 O at 1.99 Å, where Ti had 6 O at 1.92 to 2.01 Å. At a charge of 0, with one unpaired electron and 84% of the atoms' spin on one Ti, it has 6 O at 1.99 Å, where Ti had 6 O at 1.92 to 2.01 Å.", "At a charge of 0, DD-RSH-CAM leaves a force of 2.0 eV/Å, net of any in the perfect cell, on an atom, so that state might gain up to some tenths of an eV by relaxing.", "Where Nb has a partly filled d or f shell, its levels are less sure, since its structures and spins are r²SCAN's, and a hybrid too can misplace such a shell. At a charge of −1 the extra electrons spread widely from each of the search's usual starting structures that settled in PBEsol, whose conduction band lies too low. So four distorted starting structures were relaxed again at a k-point where that band lies 0.19 eV higher. None gave a settled structure with those electrons localised in the gap. A DX centre isn't ruled out."]}, "run_times": {"this_property": ["Our DFT code, r²SCAN DFPT permittivity and Born charges with their ground state (24 atoms, 75 k-points, further k-points of its own for the field's response): 49 s on 4 vCPUs (AMD EPYC 9R45).", "Our DFT code, RPA@r²SCAN dielectric matrix at one q-point with its ground state (24 atoms, 4 k-points, 1,191 empty bands, 150 eV screening cutoff): 54 s on 16 vCPUs (AMD EPYC).", "Our DFT code, DD-RSH-CAM single point (24 atoms, 36 k-points): 84 s on 16 vCPUs (AMD EPYC).", "Our DFT code, DD-RSH-CAM's screened stand-in single point with band energies (24 atoms, 36 k-points, bands at 3 k-points): 2.5 min on 16 vCPUs (AMD EPYC).", "Our DFT code, r²SCAN single point (24 atoms, 36 k-points): 16 s on 4 vCPUs (AMD EPYC).", "Our DFT code, HSE06 single point with band energies (24 atoms, 36 k-points, bands at 3 k-points): 1.9 min on 16 vCPUs (AMD EPYC).", "Our DFT code, r²SCAN single point with band energies (24 atoms, 72 k-points, bands at 4 k-points): 28 s on 4 vCPUs (AMD EPYC).", "Our DFT code, r²SCAN DFPT Γ-point phonons, permittivity and Born charges with their ground state (24 atoms, 75 k-points, further k-points of its own for the field's response): 2.0 min on 16 vCPUs (AMD EPYC).", "pydefect, finite-size charge corrections, 16 runs: 2 to 4 s each on 4 vCPUs, summing to 45 s.", "Our DFT code, DD-RSH-CAM single point of a supercell, 3 runs (96 atoms, 1 k-point): from 5.5 min to 29 min (spin-polarised) on 4 vCPUs (Intel Xeon), summing to 49 min.", "Its runs, timed or not, include those on the perfect crystal, and the semilocal search for the defect's structures."]}}